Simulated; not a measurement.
{"formula": "CaBiOsO6", "space_group": "P-31c", "property": "band gap", "method": {"name": "HSE06, without phonons or spin–orbit coupling", "program": "dft", "known_error": "In our tests HSE06 and r²SCAN disagreed on which magnets are half-metals, as on Co₂MnSi and Co₂FeSi, and we have no test of one spin's gap against measurement."}, "notes": ["HSE06 exaggerates a metal's splitting of the spins, and can make a half-metal of one that really has no such gap, or no moments.", "The calculation keeps the crystal's symmetry, so it could miss a gap that needs orbitals or charges to order, or atoms to pair.", "Spin–orbit coupling, which is left out, can open a gap in a partly filled 4d or 5d shell.", "An atomic sphere holds only a third to three quarters of a 4d or 5d ion's spin.", "The remaining notes are on the crystal's structure and ground state.", "Without a U, r²SCAN can turn an insulating oxide or halide with moments into a metal.", "The magnetic orders were compared without spin–orbit coupling, which is strong on Os, and can change which is lowest.", "r²SCAN can give a metal moments that are too large, or that the real one lacks, and can choose the wrong order."], "structure": {"cell": {"a": 5.552, "c": 9.376}, "sites": [["Ca", "2b", 0, 0, 0], ["Bi", "2c", "1/3", "2/3", 0.25], ["Os", "2d", "2/3", "1/3", 0.25], ["O", "12i", 0.0493, 0.3828, 0.637]], "relaxed_in": "r²SCAN", "starting_structure": "a calculated one from the Alexandria database"}, "values": {"band_gap_eV": 0.0, "gap_of_one_spin_eV": 1.98, "sizes_of_the_largest_moments_within_atomic_spheres_μB": {"Os": 0.59}}, "ground_state": {"method": "r²SCAN", "program": "dft", "energy_above_hull_meV_per_atom": 15, "band_gap_eV": 0.0, "band_gap_with_spin_orbit_eV": 0.0, "magnetic_order": "ferromagnetic"}, "notes_on_the_results": {"notes": ["It is a half-metal in HSE06: the minority spin has a gap of 1.98 eV, with the Fermi level about 1.0 eV above the gap's lower edge.", "In r²SCAN it is a half-metal too."]}, "run_times": {"this_property": ["HSE06 single point with band energies, 2 runs (18 atoms, 75 k-points, bands at 11 k-points, spin-polarised): 4.4 to 7.0 min each on 16 vCPUs (Intel Xeon).", "PBEsol+U single point, 5 runs (18 atoms, 12 k-points, spin-polarised): 5 to 10 s each on 4 vCPUs (AMD EPYC), summing to 38 s.", "PBEsol+U search for the lowest filling of the orbitals (18 atoms, 12 k-points, spin-polarised, light settings): 2.6 min on 4 vCPUs (AMD EPYC).", "PBEsol+U single point (18 atoms, 12 k-points, spin-polarised): 9 s on 4 vCPUs (AMD EPYC).", "Together these used 3.3 vCPU-hours."]}}